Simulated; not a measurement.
{"formula": "Zr3C2", "space_group": "R-3m", "property": "Bader charges", "method": {"name": "r²SCAN, with Bader's analysis of the density", "program": "our DFT code", "known_error": "In our tests on over 100 crystals, our DFT code's and VASP's mean charges of an element differed by 0.01 e in the median, and by about 0.3 e at most, in perchlorates, where our DFT code's match a calculation with all the electrons."}, "notes": ["Sites are numbered by element in the order of the structure's list, and are given only where an element's atoms differ by 0.05 e or more.", "A Bader charge is not an oxidation state: in a salt it's usually smaller, and in an alloy it also counts how the atoms share the space.", "Our own script averages the atoms' charges, and gives any maximum of the density on a bond between two like atoms of a non-metal or metalloid to those atoms.", "Electrons between the atoms, as in an electride, count as an atom's unless the density has a maximum there."], "caution": "The crystal's structure or ground state is in some doubt; see the notes after the results.", "values": {"mean_charges_e": {"Zr": 1.43, "C": -2.15}, "charges_of_unlike_sites_e": {"Zr1": 1.91, "Zr2": 1.19}, "mean_basin_volumes_Å3": {"Zr": 16.3, "C": 14.9}}, "structure": {"cell": {"a": 3.337, "c": 24.456}, "sites": [["Zr", "3a", 0, 0, 0], ["Zr", "6c", 0, 0, 0.2271], ["C", "6c", 0, 0, 0.391]], "relaxed_in": "r²SCAN", "starting_structure": "a calculated one, made by putting other elements into a structure from the Materials Project or the Crystallography Open Database and relaxing it with the learned potential PET-OMat"}, "ground_state": {"method": "r²SCAN", "program": "our DFT code", "energy_above_hull_meV_per_atom": 33, "magnetic_order": "antiferromagnetic"}, "notes_on_the_results": {"notes": ["The remaining notes are on the crystal's structure and ground state.", "The crystal lies 33 meV per atom above another structure of this formula, one from OQMD in space group Fddd.", "Only some starts reach its moments, and DFT often gives such a metal moments that the real one lacks, so this one's may not be real."]}, "run_times": {"this_property": ["Our DFT code, r²SCAN single point with Bader charges, 2 runs (5 atoms, 1,250 k-points, spin-polarised): 81 to 86 s each on 4 vCPUs (AMD EPYC)."]}}